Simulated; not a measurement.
{"formula": "TlCrP2Se7", "space_group": "C2", "property": "altermagnetism and spin splitting", "method": {"name": "r²SCAN+rVV10", "program": "dft", "known_error": "Its classing of a given order agreed with a second analysis for all 137 antiferromagnets in our tests, so it is as sure as the calculated order and structure."}, "notes": ["The values leave out spin–orbit coupling.", "The remaining notes are on the crystal's structure and ground state.", "Without a U, the gap in r²SCAN+rVV10 of a compound with moments on an open d shell can be several times too narrow.", "r²SCAN+rVV10 can choose the wrong magnetic order, or give one to a crystal that really has none."], "structure": {"cell": {"a": 9.03, "b": 10.08, "c": 6.469, "beta": 97.59}, "sites": [["Tl", "2a", 0, 0, 0], ["Cr", "2b", 0, 0.6034, 0.5], ["P", "4c", 0.2022, 0.2559, 0.5796], ["Se", "2b", 0, 0.1178, 0.5], ["Se", "4c", 0.1463, 0.4348, 0.7409], ["Se", "4c", 0.1573, 0.6259, 0.2065], ["Se", "4c", 0.1779, 0.7741, 0.6914]], "relaxed_in": "r²SCAN+rVV10", "starting_structure": "a calculated one from the Open Quantum Materials Database"}, "values": {"is_altermagnet": false, "largest_spin_moment_within_a_sphere_μB": 2.84}, "ground_state": {"method": "r²SCAN+rVV10", "program": "dft", "energy_above_hull_meV_per_atom": 11, "magnetic_order": "antiferromagnetic"}, "notes_on_the_results": {"notes": ["In the calculated order, spins are parallel out to 6.47 Å, and opposed in all of the Cr–Cr pairs at 6.77 Å and in all at 8.94 Å. The real crystal's pattern can be another.", "It isn't an altermagnet, since a translation takes one spin's atoms to the other's, which makes the two spins' bands the same at every k-point. None of the orders that were searched is one."]}}